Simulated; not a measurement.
{"formula": "Ag4Au8Sb", "space_group": "Pmm2", "property": "electric field gradients and quadrupole couplings", "method": {"name": "r²SCAN", "program": "dft", "known_error": "In our tests on 74 crystals, 83 quadrupole couplings of various elements lay typically 10% from the measured ones, and within 25% four times in five, though small ones can be far off."}, "notes": ["Spin–orbit coupling is left out, which can move the gradients at and beside Au and Sb. In our tests it moved some heavy elements' by next to nothing, and Bi's in Bi₂Se₃ by over half."], "caution": "Some of these results are doubtful; see the notes after them.", "values": {"sites": null}, "structure": {"cell": {"a": 2.925, "b": 4.707, "c": 17.79}, "sites": [["Ag", "1a", 0, 0, 0], ["Ag", "1b", 0, 0.5, 0.1883], ["Ag", "1c", 0.5, 0, 0.4236], ["Ag", "1d", 0.5, 0.5, 0.6268], ["Au", "1a", 0, 0, 0.2824], ["Au", "1a", 0, 0, 0.5632], ["Au", "1b", 0, 0.5, 0.4756], ["Au", "1b", 0, 0.5, 0.9015], ["Au", "1c", 0.5, 0, 0.1404], ["Au", "1c", 0.5, 0, 0.861], ["Au", "1d", 0.5, 0.5, 0.0468], ["Au", "1d", 0.5, 0.5, 0.3309], ["Sb", "1a", 0, 0, 0.7188]], "relaxed_in": "r²SCAN", "starting_structure": "a calculated one from the Alexandria database"}, "ground_state": {"method": "r²SCAN", "program": "dft", "energy_above_hull_meV_per_atom": 71, "magnetic_order": "none"}, "notes_on_the_results": {"notes": ["The gradients are for atoms at rest. Vzz is the tensor's principal value of largest size, in 10²¹ V/m², and η its asymmetry. C_Q is the size of eQVzz/h, for ¹⁹⁷Au, which has spin 3/2 and Q = +547 mb (Stone, IAEA, INDC(NDS)-0833, 2021). A site's number counts its element's sites in the structure's order. None is given as a value, since a gradient at Au didn't settle.", "At Au1, Vzz = +2.82 along c and η = 0.08, so ¹⁹⁷Au has C_Q = 37.3 MHz and its NQR line at 18.6 MHz. A coarser mesh of k-points changes it by 19%.", "At Au2, Vzz = +3.82 along a (towards a neighbouring Au) and η = 0.32, so ¹⁹⁷Au has C_Q = 50.5 MHz and its NQR line at 25.7 MHz. A coarser mesh of k-points changes it by 7%.", "At Au3, Vzz = −2.76 along b and η = 0.11, so ¹⁹⁷Au has C_Q = 36.5 MHz and its NQR line at 18.3 MHz. A coarser mesh of k-points changes it by 12%.", "At Au4, Vzz = +14.3 along c and η = 0.53, so ¹⁹⁷Au has C_Q = 189 MHz and its NQR line at 99.0 MHz.", "The gradient at Au5 didn't settle, since its Vzz of about +2.12 changes by 0.56 on a coarser mesh of k-points.", "At Au6, Vzz = −10.4 along a (towards a neighbouring Au) and η = 0.86, so ¹⁹⁷Au has C_Q = 138 MHz and its NQR line at 76.9 MHz.", "At Au7, Vzz = +3.36 along c and η = 0.36, so ¹⁹⁷Au has C_Q = 44.4 MHz and its NQR line at 22.7 MHz.", "At Au8, Vzz = +3.84 along c and η = 0.20, so ¹⁹⁷Au has C_Q = 50.8 MHz and its NQR line at 25.5 MHz. A coarser mesh of k-points changes it by 20%.", "By Löwdin's projections, Au4's d orbitals hold 9.80 electrons, and dxy + dx²−y² − (dxz + dyz)/2 − dz² is −0.03, with z along the axis of Vzz; Au6's d orbitals hold 9.75 electrons, and dxy + dx²−y² − (dxz + dyz)/2 − dz² is +0.03, with z along the axis of Vzz; Au8's d orbitals hold 9.79 electrons, and dxy + dx²−y² − (dxz + dyz)/2 − dz² is −0.01, with z along the axis of Vzz. These counts move charge from anions to cations, so they compare only between sites with like neighbours, and to about 0.03 electron. A positive imbalance makes Vzz more positive, but uneven p orbitals, which aren't counted, often outweigh it.", "Vzz at other sites: Ag1 −2.55 (with η = 0.81, so of unsure sign), Ag2 +2.64, Ag3 +2.06, Ag4 +2.35, Sb −5.44.", "At another element's site that isn't called unsure, a coarser mesh of k-points may change the gradient by up to a quarter, or by 0.04 × 10²¹ V/m² where it is small."]}, "run_times": {"this_property": ["r²SCAN single point with electric field gradients, 2 runs (13 atoms, 800 eV cutoff): 48 s (336 k-points) and 3.6 min (756 k-points) on 16 vCPUs.", "r²SCAN single point (13 atoms, 336 k-points): 24 s on 16 vCPUs (AMD EPYC).", "Together these used 76 vCPU-minutes."]}}